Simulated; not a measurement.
{"series": "Guests making the same hops into vacancies of amorphous NbN, in which only the guest changes", "guest": "Cu", "host": "amorphous NbN", "what": "One Cu atom on a site of Nb, hopping into a vacancy of that site's element beside it. A real glass needn't diffuse by vacancies, which can close up, above all when it's warm.", "method": "Plane-wave PAW DFT in our DFT code, in neutral cells at the host's own lattice, with a Gaussian smearing of 0.1 eV and no vibrational terms. r²SCAN relaxed the atoms to about 0.025 eV/Å, and ran climbing-image elastic bands to 0.06, at the one k-point (¼, ¼, ¼) and without the program's default test that a top has only one unstable direction. Its energies are single points with a search for lower electronic states, on a shifted 2×2×2 mesh, with a smooth cutoff centred on 510 eV, and are extrapolated to no smearing. PBEsol and RPBE have the same structures, scaled to the host's volume in that functional, with no relaxation or search of their own, so a very low barrier can come out negative. They start from r²SCAN's state, or for a foreign guest from V to Ni afresh, with a moment on it.", "search": "The learned potential PET-MAD-S 1.6 tried 24 random vacancies, each with up to three of its nearest like atoms. 23 stayed open at both ends of a hop with a barrier, and each took its easiest such hop. r²SCAN ran 12 of them for the host's own atom, and these are among those that it confirmed. So they aren't a fair sample of all its sites, and probably favour that atom over a guest. A guest starts from that atom's band. The potential also relaxed three bowed paths for it, and r²SCAN ran the lowest that went another way, if that was about as low. Other neighbours' hops, and the vacancy's way back round the guest, weren't tried.", "definitions": "The substitution energy is that of exchanging a host atom for the guest, with both elements as reservoirs. It and the binding count from any lower state to which the host relaxed once its atom was put back (host_settled_by_eV). A vacancy's formation energy is against its own element too. The binding is positive where the guest makes the vacancy cheaper to form. The barrier is the path's top over its start. The activation over the host's own atom is the guest's barrier, less that atom's on the same hop and less the binding. An element's reference is its crystal, relaxed in each functional: face-centred cubic Cu; body-centred cubic Nb. A rate is (kT/h) exp(−barrier/kT), with that prefactor assumed, for a guest that is already at the start. It ignores the hop back, and so is no rate of diffusion. Neighbours lie within 0.45 Å of the sum of the two covalent radii. Charges and volumes are Bader's, and are null where the program warned of unstable basins at or beside the guest, and for Be, whose charges proved erratic. Moments are Hirshfeld's, and in a host that is otherwise no magnet a small one on the cell alone may be an artefact. atoms_near lists those within 3.6 Å of the guest, by their x, y and z from it in Å. band is at the one k-point, and gives each image's distance of the guest from its start in Å, and its energy in eV. Of the other bands, an unfinished one was usually stopped as too high, so its top is no saddle, and one to no well ends under 0.05 eV below its top. band's_warnings are the program's own codes. estimated_change_at_a_relaxed_volume_eV comes from the pressures and the bulk modulus, and isn't included in any value.", "lab_check": "This sort of host hasn't been checked. In metallic glasses, changes between guests in the main method's mean activation over the host's own atom missed those in measured activation energies of diffusion by 105% of their size.", "known_errors": "Sites differ, and one guest's barriers in one host scatter by a median 60% of their mean. A missed path leaves a barrier too high. Twice as many bowed paths from another seed moved 48 barriers by a mean of 0.000 eV (0.0% of their mean size). Going from the one k-point to the mesh moved 1309 barriers of voids and vacancies by a mean of 0.05 eV (5% of their mean size), and a 3×3×3 mesh then moved 16 voids' barriers by a mean of 0.02 eV (1% of their mean size). VASP's r²SCAN, on the same structures, differed from 23 barriers by a mean of 0.005 eV (0.5% of their mean size). The test of a top's order left 13 voids' barriers unchanged, 12 of them in metallic glasses. Three more, in trial cells of nitrides, gave no comparison, as the repeat found a lower start. No larger cell was tried.", "the_host": {"cells": "3 periodic cells with no surface, chosen from four or five for a low energy and no strong Bragg peak, though so small a cell can be partly ordered or demixed. Learned potentials quenched them from the melt (NEP89, under 1 GPa, at about 100 K/ps; PET-MAD-S 1.6 at about 200 K/ps), with springs to keep hot anions from pairing. The learned PET-MAD-S 1.6 annealed each briefly and kept whichever of 500 or more local disturbances, swaps of unlike atoms among them, lowered it, and r²SCAN relaxed it to about zero stress. Such a glass can still settle further, and a deposited film can be more porous, less pure or crystalline.", "atoms_in_a_cell": {"N": 56, "Nb": 56}, "in_r²SCAN_without_spin": {"density_g_cm3": 7.47, "one_cell's_rough_bulk_modulus_GPa": 240, "states_at_the_Fermi_level_per_eV_and_atom": 0.36, "mean_Bader_charges_e": {"N": -1.64, "Nb": 1.64}}}, "over_the_hops": {"on_Nb_sites": {"substitution_energy_eV": {"count": 4, "mean": {"r²SCAN": 2.38, "PBEsol": 2.61, "RPBE": 2.19}, "r²SCAN's_range": [1.69, 3.27], "r²SCAN's_standard_error": 0.34, "methods'_agreement_beyond_0.05_eV": {"on_each_member's_sign": {"agree": 4, "disagree": 0}, "on_each_pair's_order": {"agree": 6, "disagree": 0}}}, "binding_to_the_vacancy_eV": {"count": 1, "mean": {"r²SCAN": -0.09, "PBEsol": -0.16, "RPBE": -0.08}, "methods'_agreement_beyond_0.05_eV": {"on_each_member's_sign": {"agree": 1, "disagree": 0}}}, "barrier_eV": {"count": 2, "mean": {"r²SCAN": 0.17, "PBEsol": 0.17, "RPBE": 0.17}, "r²SCAN's_range": [0.14, 0.2], "r²SCAN's_standard_error": 0.03, "methods'_agreement_beyond_0.05_eV": {"on_each_member's_sign": {"agree": 2, "disagree": 0}, "on_each_pair's_order": {"agree": 0, "disagree": 0, "too_close_to_tell": 1}}}, "activation_over_the_host's_own_atom_eV": {"count": 1, "mean": {"r²SCAN": -2.2, "PBEsol": -2.27, "RPBE": -2.03}, "methods'_agreement_beyond_0.05_eV": {"on_each_member's_sign": {"agree": 1, "disagree": 0}}}}}, "hops": [{"hop": 1, "cell": 1, "between_sites_of": "Nb", "no_binding": "The guest's places with and without the vacancy are 1.2 Å apart, so the difference between two sites might count as binding.", "doubts": ["At the start, the guest lies over 1 Å from its place in the hop of the host's own atom."], "barrier_eV": {"r²SCAN": 0.2, "PBEsol": 0.18, "RPBE": 0.18}, "end_over_start_eV": {"r²SCAN": 0.04, "PBEsol": 0.15, "RPBE": -0.02}, "substitution_energy_eV": {"r²SCAN": 3.27, "PBEsol": 3.35, "RPBE": 3.03}, "barrier_of_the_host's_own_atom_eV": {"r²SCAN": 2.01, "PBEsol": 2.09, "RPBE": 2.08}, "vacancy's_formation_energy_with_no_guest_eV": {"r²SCAN": 2.14, "PBEsol": 2.45, "RPBE": 1.7}, "log10_of_the_hop's_rate_per_s": {"100 °C": {"r²SCAN": 10.2, "PBEsol": 10.5, "RPBE": 10.4, "spread": 0.3}, "400 °C": {"r²SCAN": 11.7, "PBEsol": 11.8, "RPBE": 11.8, "spread": 0.1}}, "in_r²SCAN": {"with_no_vacancy": {"distance_from_the_site_Å": 0.3, "neighbours": {"N": {"count": 3, "shortest_Å": 2.12, "mean_Å": 2.12}, "Nb": {"count": 10, "shortest_Å": 2.79, "mean_Å": 3.02}}, "charge_e": 0.46, "volume_Å³": 10.9, "moment_μB": 0.0}, "at_the_start": {"neighbours": {"N": {"count": 2, "shortest_Å": 1.86, "mean_Å": 1.89}, "Nb": {"count": 5, "shortest_Å": 2.72, "mean_Å": 3.02}}, "charge_e": 0.59, "volume_Å³": 13.5, "moment_μB": 0.0, "atoms_near": "N 0.17 1.29 1.32; N -0.15 -1.61 -1.02; N -1.83 -0.69 1.63; Nb 1.70 -2.12 -0.17; Nb -1.17 -2.46 0.77; N -1.39 2.48 -0.98; N -1.77 0.04 -2.56; Nb 0.27 -0.63 -3.04; N 1.74 0.72 -2.50; Nb -1.46 1.19 2.57; Nb 0.05 3.19 0.44; N 3.14 -0.70 -0.31; N 0.65 -2.98 1.44; N 1.56 2.85 -0.93; Nb 0.03 2.27 -2.61; Nb -2.21 -1.92 -1.86"}, "at_the_top": {"neighbours": {"N": {"count": 3, "shortest_Å": 1.93, "mean_Å": 2.14}, "Nb": {"count": 4, "shortest_Å": 2.75, "mean_Å": 2.89}}, "charge_e": 0.64, "volume_Å³": 12.5, "moment_μB": 0.0, "atoms_near": "N -0.42 0.86 1.68; N -0.76 -1.98 -0.58; N 1.09 0.34 -1.98; N 2.49 -1.08 0.11; N 0.95 2.50 -0.51; Nb 1.06 -2.53 0.25; Nb -0.37 -1.01 -2.65; Nb -0.60 1.90 -2.21; N -2.02 2.11 -0.58; Nb -0.58 2.81 0.86; N -2.39 -0.33 -2.17; N 2.63 1.12 1.69; N -2.45 -1.06 2.02; Nb -1.79 -2.81 1.16; Nb 1.02 1.55 3.04; Nb 2.61 -0.87 2.29"}, "moving_most_across_the_top": "the guest", "at_the_end": {"neighbours": {"N": {"count": 4, "shortest_Å": 1.95, "mean_Å": 2.12}, "Nb": {"count": 8, "shortest_Å": 2.83, "mean_Å": 3.1}}, "charge_e": 0.65, "volume_Å³": 11.7, "moment_μB": 0.0}, "jump_Å": 1.53, "neighbours_left_behind": 3, "other_atoms_that_moved_over_1_Å": [], "band": [[0.0, 0.0], [0.3, 0.05], [0.7, 0.21], [0.8, 0.24], [1.0, 0.21], [1.4, 0.09], [1.5, 0.08], [1.5, 0.08], [1.5, 0.04], [1.5, 0.02], [1.5, 0.0]], "moved_with_spin": false, "rise_in_the_cell's_pressure_from_start_to_top_GPa": -0.35, "estimated_change_at_a_relaxed_volume_eV": {"barrier": -0.01}}}, {"hop": 2, "cell": 1, "between_sites_of": "Nb", "no_barrier": "From both sites the guest relaxed to within 1 Å of one place, so it makes no hop between them.", "no_binding": "The guest's places with and without the vacancy are 1.1 Å apart, so the difference between two sites might count as binding.", "substitution_energy_eV": {"r²SCAN": 2.1, "PBEsol": 2.37, "RPBE": 2.02}, "barrier_of_the_host's_own_atom_eV": {"r²SCAN": 0.76, "PBEsol": 0.9, "RPBE": 0.91}, "vacancy's_formation_energy_with_no_guest_eV": {"r²SCAN": 1.62, "PBEsol": 2.1, "RPBE": 1.29}, "in_r²SCAN": {"with_no_vacancy": {"distance_from_the_site_Å": 0.3, "neighbours": {"N": {"count": 3, "shortest_Å": 1.95, "mean_Å": 2.1}, "Nb": {"count": 10, "shortest_Å": 2.75, "mean_Å": 3.01}}, "charge_e": 0.42, "volume_Å³": 11.5, "moment_μB": 0.0}, "at_the_start": {"neighbours": {"N": {"count": 4, "shortest_Å": 1.92, "mean_Å": 2.09}, "Nb": {"count": 5, "shortest_Å": 2.66, "mean_Å": 2.91}}, "charge_e": 0.65, "volume_Å³": 11.3, "moment_μB": 0.0, "atoms_near": "N -1.19 -0.97 1.15; N -0.54 -0.81 -1.71; N 1.35 1.38 -0.52; N -0.97 2.04 0.97; Nb -0.69 0.50 2.51; Nb 0.88 0.71 -2.48; Nb 2.04 1.38 1.56; N 2.74 -0.55 0.87; Nb -2.02 -2.12 -0.53; N 2.22 -1.16 -1.78; Nb 0.07 3.18 -0.68; N -0.57 2.19 -2.37; Nb 1.83 -1.45 2.51; N -3.39 -0.56 -0.44; Nb 3.40 0.51 -0.83; Nb 0.63 -2.54 -2.38"}}}, {"hop": 3, "cell": 2, "between_sites_of": "Nb", "doubts": ["Some of these results are doubtful; see the notes after them."], "barrier_eV": {"r²SCAN": 0.14, "PBEsol": 0.15, "RPBE": 0.16}, "end_over_start_eV": {"r²SCAN": 0.13, "PBEsol": 0.14, "RPBE": 0.15}, "substitution_energy_eV": {"r²SCAN": 2.44, "PBEsol": 2.59, "RPBE": 2.12}, "binding_to_the_vacancy_eV": {"r²SCAN": -0.09, "PBEsol": -0.16, "RPBE": -0.08}, "activation_over_the_host's_own_atom_eV": {"r²SCAN": -2.2, "PBEsol": -2.27, "RPBE": -2.03}, "barrier_of_the_host's_own_atom_eV": {"r²SCAN": 2.43, "PBEsol": 2.58, "RPBE": 2.27}, "vacancy's_formation_energy_with_no_guest_eV": {"r²SCAN": 0.37, "PBEsol": 0.47, "RPBE": -0.12}, "log10_of_the_hop's_rate_per_s": {"100 °C": {"r²SCAN": 11.0, "PBEsol": 10.8, "RPBE": 10.7, "spread": 0.3}, "400 °C": {"r²SCAN": 12.1, "PBEsol": 12.0, "RPBE": 11.9, "spread": 0.2}}, "in_r²SCAN": {"with_no_vacancy": {"distance_from_the_site_Å": 0.9, "neighbours": {"N": {"count": 2, "shortest_Å": 1.9, "mean_Å": 1.93}, "Nb": {"count": 6, "shortest_Å": 2.69, "mean_Å": 2.89}}, "charge_e": 0.38, "volume_Å³": 12.9, "moment_μB": 0.0}, "at_the_start": {"neighbours": {"N": {"count": 3, "shortest_Å": 1.94, "mean_Å": 2.1}, "Nb": {"count": 6, "shortest_Å": 2.77, "mean_Å": 2.99}}, "charge_e": 0.56, "volume_Å³": 12.9, "moment_μB": 0.0, "atoms_near": "N 1.52 1.18 -0.29; N -1.77 -0.94 -0.22; N 0.79 -2.16 0.40; N -1.44 1.13 1.97; Nb -0.67 -2.53 -0.92; Nb 0.82 1.09 -2.42; Nb -1.94 0.17 -2.05; N 1.49 0.15 2.59; Nb -2.86 0.72 0.66; Nb 3.14 -0.16 -0.58; N -2.36 1.95 -1.11; Nb 2.41 1.73 1.50; N -0.34 -0.56 -3.35; N -1.08 -1.86 2.65; Nb 2.44 -1.66 1.89; N 2.36 -0.49 -2.55"}, "at_the_top": {"neighbours": {"N": {"count": 3, "shortest_Å": 1.92, "mean_Å": 2.12}, "Nb": {"count": 5, "shortest_Å": 2.78, "mean_Å": 3.0}}, "charge_e": 0.61, "volume_Å³": 13.6, "moment_μB": 0.0, "atoms_near": "N 1.74 0.49 -0.66; N -1.25 0.39 1.55; N -1.61 -1.67 -0.60; Nb -2.77 -0.02 0.24; N 1.73 -0.59 2.25; N -2.16 1.24 -1.48; Nb 1.02 0.38 -2.75; Nb -1.74 -0.55 -2.41; Nb 2.62 1.02 1.14; N 1.02 -2.93 0.05; Nb 0.30 0.86 3.06; Nb -0.46 -3.20 -1.25; N 1.40 2.47 2.05; N 0.81 2.53 -2.36; N -0.87 -2.60 2.28; Nb 3.35 -0.88 -0.93"}, "moving_most_across_the_top": "the guest", "at_the_end": {"neighbours": {"N": {"count": 2, "shortest_Å": 1.89, "mean_Å": 1.92}, "Nb": {"count": 5, "shortest_Å": 2.84, "mean_Å": 2.99}}, "charge_e": 0.6, "volume_Å³": 13.9, "moment_μB": 0.0}, "jump_Å": 1.08, "neighbours_left_behind": 4, "other_atoms_that_moved_over_1_Å": [], "band": [[0.0, 0.0], [0.1, 0.01], [0.3, 0.03], [0.4, 0.05], [0.6, 0.1], [0.7, 0.13], [0.8, 0.15], [0.9, 0.14], [1.1, 0.14]], "moved_with_spin": false, "rise_in_the_cell's_pressure_from_start_to_top_GPa": -0.16, "estimated_change_at_a_relaxed_volume_eV": {"barrier": 0.0}}, "notes_on_the_results": {"doubts": ["The end lies under 0.05 eV below the top, on the band or in the single points, so the guest may fall straight back.", "At the end, the guest lies over 1 Å from its place in the hop of the host's own atom."]}}, {"hop": 4, "cell": 3, "between_sites_of": "Nb", "no_barrier": "From both sites the guest relaxed to within 1 Å of one place, so it makes no hop between them.", "no_binding": "The guest's places with and without the vacancy are 1.8 Å apart, so the difference between two sites would count as binding.", "doubts": ["At the start, the guest lies over 1 Å from its place in the hop of the host's own atom."], "substitution_energy_eV": {"r²SCAN": 1.69, "PBEsol": 2.11, "RPBE": 1.59}, "barrier_of_the_host's_own_atom_eV": {"r²SCAN": 0.47, "PBEsol": 0.57, "RPBE": 0.51}, "vacancy's_formation_energy_with_no_guest_eV": {"r²SCAN": 1.53, "PBEsol": 1.88, "RPBE": 1.11}, "in_r²SCAN": {"with_no_vacancy": {"distance_from_the_site_Å": 0.5, "neighbours": {"N": {"count": 2, "shortest_Å": 2.06, "mean_Å": 2.1}, "Nb": {"count": 7, "shortest_Å": 2.65, "mean_Å": 2.83}}, "charge_e": -0.05, "volume_Å³": 14.2, "moment_μB": 0.0}, "at_the_start": {"neighbours": {"N": {"count": 2, "shortest_Å": 1.81, "mean_Å": 1.83}, "Nb": {"count": 5, "shortest_Å": 2.88, "mean_Å": 3.11}}, "charge_e": 0.54, "volume_Å³": 14.6, "moment_μB": 0.0, "atoms_near": "N -0.58 0.54 -1.62; N 0.08 -1.01 1.54; N 0.73 2.40 0.90; Nb -1.43 -1.22 -2.18; Nb -0.36 0.38 2.87; Nb 1.56 -1.75 -1.91; N 2.81 -1.37 0.02; N -1.75 1.68 2.13; Nb 1.83 -2.13 1.82; Nb 0.63 2.07 -2.63; Nb -1.04 -2.69 1.89; N -0.21 -2.96 -1.77; Nb -2.47 1.59 -1.84; N -2.71 -1.45 1.70; Nb 2.65 2.27 0.65"}}}], "run_times": ["r²SCAN relaxations and elastic bands in our DFT code, for a hop into a vacancy, 7 runs (111 atoms): 18 to 56 s each on one H200.", "searches for lower electronic states, and single points in r²SCAN, PBEsol and RPBE, in our DFT code, 15 runs (111 to 112 atoms): 28 to 188 s each on one H200.", "a search for paths on the learned potential PET-MAD-S 1.6, 4 runs (111 atoms): 74 to 775 s each on 4 vCPUs (AMD EPYC).", "r²SCAN relaxations in our DFT code, of a guest on the host's site, 4 runs (112 atoms): 117 to 261 s each on 8 vCPUs (AMD EPYC).", "r²SCAN relaxations and elastic bands in our DFT code, for a hop into a vacancy (111 atoms): 35 s on one H100.", "r²SCAN relaxation of an element's crystal in our DFT code, 2 runs (1 atoms): 9 s each on 8 vCPUs (AMD EPYC).", "PBEsol relaxation of an element's crystal in our DFT code, 2 runs (1 atoms): 7 s each on 8 vCPUs (AMD EPYC).", "RPBE relaxation of an element's crystal in our DFT code, 2 runs (1 atoms): 6 to 8 s each on 8 vCPUs (AMD EPYC)."]}